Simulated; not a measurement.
{"formula": "Er3Fe4Ge4", "space_group": "Immm", "property": "Bader charges", "method": {"name": "r²SCAN, with Bader's analysis of the density", "program": "our DFT code", "known_error": "In our tests on ten compounds of lanthanides with 4f in the core, our DFT code's charge on the lanthanide was 0.03 to 0.08 e higher than VASP's, and no other element's differed by more."}, "notes": ["Sites are numbered by element in the order of the structure's list, and are given only where an element's atoms differ by 0.05 e or more.", "A Bader charge is not an oxidation state: in a salt it's usually smaller, and in an alloy it also counts how the atoms share the space.", "Our own script averages the atoms' charges, and gives any maximum of the density on a bond between two like atoms of a non-metal or metalloid to those atoms.", "Electrons between the atoms, as in an electride, count as an atom's unless the density has a maximum there.", "The remaining notes are on the crystal's structure and ground state.", "Er is calculated as trivalent, with its 4f electrons held in the core, so their moment and levels are left out. Its PAW file is pslibrary's, regenerated with an added f projector that was set by agreement with VASP.", "r²SCAN puts the magnetic metals Cr, Fe and Co too low in energy beside many of their compounds, so one that has been made can seem unstable, most of all where that element is among its competing phases.", "r²SCAN can give a metal moments that are too large, or that the real one lacks, and can choose the wrong order."], "values": {"mean_charges_e": {"Er": 1.55, "Fe": -0.02, "Ge": -1.14}, "charges_of_unlike_sites_e": {"Er1": 1.63, "Er2": 1.51, "Ge1": -1.29, "Ge2": -1.0}, "mean_basin_volumes_Å3": {"Er": 15.5, "Fe": 14.3, "Ge": 21.5}}, "structure": {"cell": {"a": 4.156, "b": 6.781, "c": 13.47}, "sites": [["Er", "2a", 0, 0, 0], ["Er", "4j", 0.5, 0, 0.3723], ["Fe", "8l", 0, 0.322, 0.3276], ["Ge", "4h", 0, 0.1949, 0.5], ["Ge", "4i", 0, 0, 0.2223]], "relaxed_in": "r²SCAN", "starting_structure": "a calculated one from the Materials Project"}, "ground_state": {"method": "r²SCAN", "program": "our DFT code", "energy_above_hull_meV_per_atom": 32, "magnetic_order_without_4f_moments": "antiferromagnetic"}, "run_times": {"this_property": ["Our DFT code, r²SCAN single point with Bader charges (22 atoms, 240 k-points, spin-polarised): 1.8 min on 16 vCPUs (AMD EPYC)."]}}